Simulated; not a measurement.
{"step": "HCHO* → HCO* + H*", "covered_by": "Cl*, 6 in the cell, or 6.0 a nm²", "face": "Rh(111)", "about": "Part of a network of reactions for the thermal atomic layer deposition of Rh on itself. The slab was cut from the crystal at rev-vdW-DF2's lattice (a = 3.811 Å), and is 6.6 Å thick, with its lowest 50% of atoms held. In rev-vdW-DF2's tests of this slab with Cl, CO and an adatom, a finer k-mesh than the energies' moved an energy of adsorption by up to 0.01 eV (0.6%), a wider cell (where the site was the same) by 0.04 eV (2.1%), and more held layers by 0.06 eV (3.0%), where the percentages are of those energies' mean size. The clean slab has no moment in rev-vdW-DF2, but r²SCAN+rVV10 has a magnetic state that is 3 meV an atom lower, which isn't used.", "method": "Plane-wave PAW DFT in our DFT code. rev-vdW-DF2 made the structures and vibrations, from starts that learned potentials proposed, and r²SCAN+rVV10, optB88-vdW and RPBE are single points on those structures. optB88-vdW is close kin to rev-vdW-DF2, so their agreement shows little. RPBE has no dispersion, so it binds large fragments too weakly, to the slab and to each other. A star marks what is adsorbed. Energies are electronic, with no zero-point energy unless they say so. PET-MAD ran with D3 dispersion. The slab is Rh64, with its lowest 32 atoms held, in a cell of 1.01 nm² by 22.5 Å, with a dipole correction. Its k-mesh is 2×2 shifted for structures and 3×3 shifted for energies, which are extrapolated from a Gaussian smearing of 0.2 eV. Each energy had a search for lower electronic states. rev-vdW-DF2's also tested for a magnet, and the other methods have spin only where it found one. In a bond or a structure the slab's atoms are marked (s) and the layer's (l), and z is from the slab's highest atom under the layer alone. Atoms count as bonded within 1.22 times the sum of their covalent radii plus 0.1 Å, and hollows of different stacking aren't told apart. Wavenumbers are with the slab held still, so by the reduced mass the stretch of a bond to one of its atoms is too low, by up to about half where that atom is much the lighter. The layer is held still too, so the stretch of a heavy atom's bond to one of its light atoms can be several times too low. The layer's copies are spectators, and whatever the equation names is added to them. Every structure has that same count, which stay whole on the slab but are arranged anew, and its energy is taken against the layer alone, as its own search arranged it, which needn't be the lowest way. What is added can squeeze the spectators into the rest of a small cell, which can cost more than on a wide face at this coverage. Only a metal atom that is added, bare or in a complex, may bond to spectators, and not if one of its ligands is their like. Any other bond to one counts as another species, and so as another step. Whether such a layer would form, or last at a process's temperature, isn't tested here. Each reactant and product is at its lowest found, in a cell of its own with the whole layer.", "the_layer_alone_in_rev-vdW-DF2": {"copies_by_their_bonds": {"Cl to 3 Rh": 4, "Cl to 2 Rh": 2}}, "search": "The learned potential PET-MAD began 18 scans and 40 guesses with the bonds half made, tried tops in 64 further arrangements of the spectators, and refined the lowest. DFT tried 3 of its lowest paths, and a lower one may exist. Moves between sites, of the spectators too, are taken to be faster than the step.", "known_errors": ["Against 15 barriers of small molecules on Ru, Rh, Ir and NiAl, derived from measurements (three are those of functionals that match molecular beams, one of them RPBE), the mean absolute error was 0.41 eV (46% of the mean size) in rev-vdW-DF2, 0.50 (55%) in r²SCAN+rVV10, 0.35 (39%) in optB88-vdW and 0.16 (18%) in RPBE. On average rev-vdW-DF2 put the 7 from the gas 0.56 eV (77%) too low, the 5 splittings on the surface 0.29 eV (31%) too low and the 3 recombinations 0.28 eV (22%) too high. In rev-vdW-DF2, 29 differences between them of over 0.2 eV (0.87 on average) were 58% off, and 86% had the right sign. So rev-vdW-DF2 missed our pass mark (0.2 eV and 25%, with differences under 50% off and 85% right in sign). RPBE met it. Trends between faces are barely tested. No measured case had a halogen, a precursor or a large ligand, or was on Mo or a silicide.", "That check is of clean faces. Among spectators only two values were checked, water's binding among O on Ru and CO's barrier to burning among O on Rh (with 0.44 of a layer, against the measured 0.5), and the mean absolute error was 0.18 eV (20% of the mean size) in rev-vdW-DF2, 0.33 (37%) in r²SCAN+rVV10, 0.18 (21%) in optB88-vdW and 0.27 (30%) in RPBE. These are too few for a pass.", "A lower arrangement may exist. A fragment that is no step's reactant has seldom had such a start.", "Of 161 random states and tops on covered faces, a search twice as long from another seed found one lower by over 0.1 eV for 29 (18%), by 1.12 eV at most, and only a higher one for 25. It found one for 1 of the 2 that had none.", "In 14 random cases with no spin in the narrower cells, VASP's r²SCAN+rVV10 gave the saddles' heights over their two ends within 0.008 eV of this program's on average (1.0% of their mean size), and 0.04 eV at worst."], "outcome": "The top is a saddle that was converged on DFT's forces, with a negative curvature along its mode. DFT relaxations from its two sides gave the structures before and after it. Those could stop at 0.05 eV/Å, so either may be a shelf and no true minimum.", "top_above_the_reactants_eV": {"covered": {"rev-vdW-DF2": 0.17, "r²SCAN+rVV10": 0.17, "optB88-vdW": 0.3, "RPBE": 0.36, "range": "0.19 eV, 76% of their mean size (0.13 eV without RPBE)"}, "clean": {"rev-vdW-DF2": 0.13, "r²SCAN+rVV10": 0.11, "optB88-vdW": 0.22, "RPBE": 0.14}}, "top_above_the_free_molecule_eV": {"covered": {"rev-vdW-DF2": -0.46, "r²SCAN+rVV10": -0.67, "optB88-vdW": -0.42, "RPBE": 0.39, "range": "1.06 eV, 219% of their mean size (0.25 eV without RPBE)", "signs": "differ, but only by RPBE's"}, "clean": {"rev-vdW-DF2": -1.0, "r²SCAN+rVV10": -1.29, "optB88-vdW": -0.9, "RPBE": -0.21}}, "top_above_the_products_eV": {"covered": {"rev-vdW-DF2": 0.71, "r²SCAN+rVV10": 0.81, "optB88-vdW": 0.67, "RPBE": 0.63, "range": "0.18 eV, 26% of their mean size (0.14 eV without RPBE)"}, "clean": {"rev-vdW-DF2": 0.65, "r²SCAN+rVV10": 0.68, "optB88-vdW": 0.64, "RPBE": 0.63}}, "reaction_energy_eV": {"covered": {"rev-vdW-DF2": -0.54, "r²SCAN+rVV10": -0.64, "optB88-vdW": -0.37, "RPBE": -0.26, "range": "0.38 eV, 84% of their mean size (0.27 eV without RPBE)", "signs": "agree"}, "clean": {"rev-vdW-DF2": -0.52, "r²SCAN+rVV10": -0.57, "optB88-vdW": -0.43, "RPBE": -0.49}}, "rise_of_the_top_from_the_clean_face_eV": {"rev-vdW-DF2": 0.54, "r²SCAN+rVV10": 0.62, "optB88-vdW": 0.48, "RPBE": 0.6, "range": "0.14 eV, 25% of their mean size (0.14 eV without RPBE)", "signs": "agree"}, "rates": {"about": "By transition-state theory, at kT/h over the highest in free energy of the top and the two sides, with no tunnelling, diffusion or count of equivalent paths. Where two fragments meet, a constant is per site, and is to be multiplied by both coverages. The adsorbate's atoms vibrate harmonically on a rigid slab, with imaginary modes and those under 50 cm⁻¹ raised to that, which understates the entropy of what is loosely bound. They leave out the layer's own vibrations and the entropy of its arrangements.", "°C": [200, 300, 400], "forward": {"rev-vdW-DF2_zero_point_change_to_the_top_eV": -0.12, "rev-vdW-DF2_prefactor_over_the_top_at_300_°C_per_s": "6.4e+11", "log10_rate_constant_per_s": {"rev-vdW-DF2": [11.2, 11.3, 11.4], "r²SCAN+rVV10": [11.3, 11.4, 11.5], "optB88-vdW": [9.9, 10.2, 10.5], "RPBE": [9.2, 9.7, 10.0], "range": [2.1, 1.7, 1.5], "range_without_RPBE": [1.4, 1.2, 1.0]}}, "backward": {"rev-vdW-DF2_zero_point_change_to_the_top_eV": -0.01, "rev-vdW-DF2_prefactor_over_the_top_at_300_°C_per_s": "1.2e+13", "log10_rate_constant_per_s": {"rev-vdW-DF2": [5.6, 6.9, 7.9], "r²SCAN+rVV10": [4.6, 6.1, 7.2], "optB88-vdW": [6.0, 7.3, 8.2], "RPBE": [6.5, 7.7, 8.5], "range": [1.9, 1.6, 1.3], "range_without_RPBE": [1.4, 1.2, 1.0]}}, "from_the_gas": {"about": "Of an ideal gas that is trapped at every collision, and then either leaves or takes this step, on 15 sites a nm². It assumes a free way to where the path begins, which may be a ready hole in the layer, so the real chance may be orders of magnitude lower.", "collisions_per_site_and_s_at_10_Pa": [15000.0, 13000.0, 12000.0], "log10_chance_per_collision_if_the_way_in_is_free": {"rev-vdW-DF2": [0.0, -0.2, -0.5], "r²SCAN+rVV10": [0.0, 0.0, 0.0], "optB88-vdW": [-0.1, -0.4, -0.8], "RPBE": [-8.0, -7.3, -6.7], "range": [8.0, 7.3, 6.7], "range_without_RPBE": [0.1, 0.4, 0.8]}}}, "in_rev-vdW-DF2": {"apart": {"HCHO*": "O to 1 Rh", "HCO*": "C to 3 Rh; O to 1 Rh", "H*": "H to 3 Rh"}, "along_the_path": {"before": {"eV_against_the_top_on_the_structures_mesh": -0.02, "parting_C1–H3_Å": 1.25, "bonded": "C to 2 Rh; H to 1 Rh; O to 1 Rh"}, "top": {"eV_against_the_top_on_the_structures_mesh": 0.0, "parting_C1–H3_Å": 1.44, "bonded": "C to 2 Rh; H to 1 Rh; O to 1 Rh"}, "after": {"eV_against_the_top_on_the_structures_mesh": -0.34, "parting_C1–H3_Å": 2.78, "bonded": "C to 2 Rh; H to 3 Rh; O to 1 Rh"}}, "at_the_top": {"bonds_to_the_slab_Å": {"C1–Rh(s)": [2.15, 2.17], "H3–Rh(s)": [1.64], "O4–Rh(s)": [2.06]}, "own_bonds_Å": {"C1–H2": 1.11, "C1–O4": 1.3}, "bader_charge_e": -0.29, "bader_charges_e": {"C1": 0.54, "H2": 0.1, "H3": 0.04, "O4": -0.97}, "work_function_eV": {"the_layer_alone": 5.45, "with_it": 5.63}, "wavenumbers_cm-1": "483i 178 217 291 361 552 692 956 1196 1233 1845 2902", "to_the_nearest_spectators_Å": ["H3–Cl(l) 2.68", "H3–Cl(l) 3.13", "C1–Cl(l) 3.27"], "structure_Å": "C1 0.00 0.00 1.71; H2 -0.25 -0.68 2.55; H3 1.38 -0.40 1.66; O4 -0.12 1.27 1.95; Rh(s) -1.39 -0.46 0.11; Rh(s) 1.26 -0.45 0.03; Rh(s) -0.10 1.89 -0.02; Cl(l) 3.98 -0.40 2.31; Cl(l) 1.17 -3.52 1.85; Cl(l) -2.95 -1.39 1.88"}}, "doubts": ["The barrier to getting through the layer from the gas has no estimate here, and may be what limits this step.", "Some of these results are doubtful; see the notes after them."], "notes_on_the_results": {"doubts": ["In rev-vdW-DF2 1 of 3 starts of HCO* on the clean face didn't stay as they were. The lowest of those became CO* + H*, 1.05 eV below the given state, which may be short-lived."]}, "run_times": ["a search for a fragment's layers with the learned potential PET-MAD (80 atoms): 1,320 s on 16 vCPUs (AMD EPYC).", "anneals by molecular dynamics, and relaxations with a learned potential, and not DFT (70 atoms): 82 s on one shared H100.", "relaxations with a learned potential, and not DFT (70 atoms): 1 s on one shared H100.", "rev-vdW-DF2 relaxation of a slab in our DFT code, 4 runs (70 atoms): 43 to 54 s each on 16 vCPUs (AMD EPYC).", "rev-vdW-DF2 single point on a slab in our DFT code, with a search for lower electronic states, 3 runs (70 to 74 atoms): 22 to 311 s each on 16 vCPUs (AMD EPYC).", "a search for a fragment's poses with the learned potential PET-MAD (68 atoms): 93 s on 16 vCPUs (AMD EPYC).", "a search for a step's saddles with the learned potential PET-MAD, 2 runs (68 to 74 atoms): 809 to 822 s each on 16 vCPUs (AMD EPYC).", "a search for a fragment's poses among spectators with the learned potential PET-MAD (74 atoms): 424 s on 16 vCPUs (AMD EPYC).", "rev-vdW-DF2 search for a saddle and its ends in our DFT code, with the learned potential PET-MAD choosing the steps (74 atoms): 667 s on 16 vCPUs (AMD EPYC).", "r²SCAN+rVV10 single point on a slab in our DFT code, with a search for lower electronic states, 2 runs (70 to 74 atoms): 106 to 157 s each on 16 vCPUs (AMD EPYC).", "optB88-vdW single point on a slab in our DFT code, with a search for lower electronic states, 2 runs (70 to 74 atoms): 40 to 60 s each on 16 vCPUs (AMD EPYC).", "RPBE single point on a slab in our DFT code, with a search for lower electronic states, 2 runs (70 to 74 atoms): 27 to 35 s each on 16 vCPUs (AMD EPYC).", "rev-vdW-DF2 force constants of an adsorbate by finite differences in our DFT code (74 atoms): 1,054 s on 16 vCPUs (Intel Xeon)."]}